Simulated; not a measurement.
{"formula": "CaCo2B2N", "space_group": "I4/mmm", "property": "altermagnetism and spin splitting", "method": {"name": "r²SCAN", "program": "dft", "known_error": "Its classing of a given order agreed with a second analysis for all 137 antiferromagnets in our tests, so it is as sure as the calculated order and structure."}, "notes": ["The remaining notes are on the crystal's structure and ground state.", "r²SCAN can give a metal moments that are too large, or that the real one lacks, and can choose the wrong order.", "r²SCAN puts the magnetic metals Cr, Fe and Co too low in energy beside many of their compounds, so this crystal's energy above the hull may be too high."], "values": {"is_altermagnet": false, "largest_spin_moment_within_a_sphere_μB": 0.93}, "structure": {"cell": {"a": 3.447, "c": 10.457}, "sites": [["Ca", "2a", 0, 0, 0], ["Co", "4d", 0, 0.5, 0.25], ["B", "4e", 0, 0, 0.3628], ["N", "2b", 0, 0, 0.5]], "relaxed_in": "r²SCAN", "starting_structure": "a calculated one, made by putting other elements into a structure from the Materials Project or the Crystallography Open Database and relaxing it with the learned potential PET-OMat"}, "ground_state": {"method": "r²SCAN", "program": "dft", "energy_above_hull_meV_per_atom": 74, "magnetic_order": "antiferromagnetic"}, "notes_on_the_results": {"notes": ["In the calculated order, spins are parallel out to 4.87 Å, and opposed in all of the Co–Co pairs at 5.23 Å and in none at 5.45 Å. The real crystal's pattern can be another.", "It isn't an altermagnet, since a translation takes one spin's atoms to the other's, which makes the two spins' bands the same at every k-point. None of the orders that were searched is one."]}}